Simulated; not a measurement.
{"formula": "LiIO2F2", "space_group": "Cmcm", "property": "electric field gradients and quadrupole couplings", "method": {"name": "r²SCAN", "program": "dft", "known_error": "In our tests on 74 crystals, 83 quadrupole couplings of various elements lay typically 10% from the measured ones, and within 25% four times in five, though small ones can be far off."}, "notes": ["The gradients are for atoms at rest. Vzz is the tensor's principal value of largest size. A coupling is the size of eQVzz/h, for the isotope's tabulated quadrupole moment Q (Stone, IAEA, INDC(NDS)-0833, 2021).", "Spin–orbit coupling is left out, which can move the gradients at and beside I. In our tests it moved some heavy elements' by next to nothing, and Bi's in Bi₂Se₃ by over half.", "The remaining notes are on the crystal's structure and ground state.", "The gap of a halide in r²SCAN is typically 25 to 35% too narrow, by our tests."], "structure": {"cell": {"a": 6.733, "b": 6.62, "c": 7.134}, "sites": [["Li", "4a", 0, 0, 0], ["I", "4c", 0, 0.4594, 0.25], ["O", "8f", 0, 0.2915, 0.054], ["F", "8g", 0.1978, 0.9537, 0.25]], "relaxed_in": "r²SCAN", "starting_structure": "a calculated one, made by putting other elements into a structure from the Materials Project or the Crystallography Open Database and relaxing it with the learned potential PET-OMat"}, "values": {"sites": {"Li": {"Vzz_1e21_V_per_m2": -0.21, "asymmetry": 0.34, "isotope": "7Li", "quadrupole_coupling_size_MHz": 0.204, "highest_NQR_line_MHz": 0.104}, "I": {"Vzz_1e21_V_per_m2": -71.0, "asymmetry": 0.74, "Vzz_axis": "along b", "isotope": "127I", "quadrupole_coupling_size_MHz": 1182, "highest_NQR_line_MHz": 326}, "O": {"Vzz_1e21_V_per_m2": 14.7, "asymmetry": 0.02, "isotope": "17O", "quadrupole_coupling_size_MHz": 9.09, "highest_NQR_line_MHz": 2.73}, "F": {"Vzz_1e21_V_per_m2": 12.9, "asymmetry": 0.25}}}, "ground_state": {"method": "r²SCAN", "program": "dft", "energy_above_hull_meV_per_atom": 0, "magnetic_order": "none"}, "notes_on_the_results": {"notes": ["By Löwdin's projections, I's p orbital along the axis of Vzz holds 1.11 electrons, and the two across it 0.79 each on average. These counts move charge from anions to cations, so they compare only between sites with like neighbours, and to about 0.03 electron. In our tests such counts followed large changes of a gradient, but not always those of about 10%."]}, "run_times": {"this_property": ["r²SCAN single point with electric field gradients (12 atoms, 256 k-points): 16 s on 4 vCPUs (Intel Xeon).", "r²SCAN single point (12 atoms, 256 k-points): 19 s on 4 vCPUs (Intel Xeon).", "Together these used 2.3 vCPU-minutes."]}}